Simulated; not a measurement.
{"film": "amorphous In–Ga–Zn oxide (In:Ga:Zn = 2:1:2)", "defect": "one H in an oxygen vacancy", "method": "Plane-wave PAW DFT in VASP 6.6.1, with the potentials In_d, Ga_d_GW, Zn, O and H, at 450 eV, in a periodic amorphous cell of about 72 metal atoms, made self-consistent at the one k-point (¼, ¼, ¼). Each run begins with a rough one in PBEsol, which in a charged cell gives a BRMIX warning, as it starts from neutral atoms. Every run is a single point at a structure that r²SCAN relaxed in our DFT code, in a cell that a learned potential had quenched. A defect's structure is a minimum from a search about one site. It needn't be the lowest there, nor its charge the stable one. The cell has one defect for about 100 O, and a uniform background cancels any charge. Its O are matched to the perfect film's by the least movement, which also names any vacant site, and a distance from the defect is from the nearest of that site and its H. r²SCAN and LAK are meta-GGAs, and HSE06 is a screened hybrid. A shift is a core electron's binding energy, as XPS sees it, less its element's mean in the perfect cell. An initial-state shift has no hole, and is that of the depth of r²SCAN's 1s level, for the metals too. A shift with the hole comes from the cost in total energy of taking an electron from one atom's O 1s, In 3d, Ga 2p or Zn 2p shell and out of the cell, while the valence electrons relax, without spin, and the atoms and the other core electrons are held. That cost less the 1s level's depth is set against its mean over eight O, or two atoms of that metal, drawn at random from the perfect cell, and the difference is added to the initial-state shift. A defect's cell is aligned with the perfect one on the levels of the half of the atoms that lie furthest from the defect. The atoms described are any hydroxyl's O, the nearest metal to any H on metal and, where electrons are trapped, the nearby metal or pair of metals whose spheres gain most s electrons in r²SCAN. Beside an H, those must also match the metals that hold the electrons in our DFT code. If that leaves no O or no metal, the most changed one is added, which is that within 4 Å whose 1s level the defect moves most, up or down. In, Ga and Zn count as bonded to O within 2.65, 2.35 and 2.5 Å, and to H within 2.45, 2.2 and 2.25, and H to O within 1.3.", "film's_making": "The film is modelled by 7 cubic, periodic and stoichiometric cells of 161 atoms, with no surface and no hydrogen of their own. A learned potential cooled each from a melt, at 10 K/ps from 1,900 to 700 K, at no pressure. 1 more of this film's cells was dropped for beginning to crystallise. r²SCAN relaxed the cells to zero pressure, though a cube keeps a shear stress of about 1 GPa, and aged them: it put a vacancy (neutral, and +2) or a proton at each O, or a hydride beside each metal atom, relaxed, undid that and relaxed again, and kept any form that was over 0.04 eV lower with no O–O or metal–metal bond. A wider search can still find lower ones. A sputtered or ALD film isn't made so, and its structure may differ.", "known_errors": "An initial-state shift can have the wrong sign beside a defect: in our first 450 or so defects, r²SCAN's hole added 0.4 to 1.0 eV at a hydroxyl, and took 0.3 to 1.0 eV from a metal with trapped electrons, 0.2 ± 0.1 from a hydride's metal and 0.1 ± 0.2 from an O beside a vacancy. Beside a charged defect that was alone, with no free carriers, the shifts would be roughly 0.2 eV higher for each positive charge and lower for each negative one, which can be 100% of them, and that isn't added. The few drawn atoms leave the zero of the shifts with a hole unsure by about 0.04 eV, or 8% of a shift of 0.5 eV. In five defects' cells, a cutoff of 600 eV or four k-points moved r²SCAN's shifts by at most 0.01 eV, or 2% of their mean size. Between gases, such shifts were within about 5% of those of PySCF with all electrons, though each metal had only two or three gases. No larger cell was tried, and no second code has repeated a film.", "lab_check": "Against hydroxyls' measured O 1s shifts in eight crystalline hydroxides and oxyhydroxides, r²SCAN's were 14% (0.16 eV) off on average, mostly too small, which passes our bar of 25%. LAK's and HSE06's were 12% off. In amorphous InGaZnO₄, ZnGa₂O₄ and ZnAl₂O₄, seven separations of O 1s from a metal's line, less the same in that metal's own oxide, were 92% (0.23 eV) off in r²SCAN, which misses that bar, though the sources themselves scatter by 0.1 to 0.3 eV. The shifts of metal–metal bonds in GaSe and InSe had the right sign and were 33% too small, but are too few for a test. No shift at a vacancy or a hydride was checked.", "series": "XPS shifts: single H atoms in oxygen vacancies in amorphous In–Ga–Zn oxide (In:Ga:Zn = 2:1:2)", "cell": {"name": "cell 6, site 87", "atoms_with_no_defect": "In28 Ga14 Zn28 O91", "side_Å": 12.82, "film's_density_g/cm³": 6.03}, "charge": "−1", "hydrogen_is": "H on metal", "metals_about_the_vacant_site_in_the_perfect_film": "In3Zn", "atoms_within_4_Å_of_the_defect_or_described_below,_by_their_numbers_in_this_cell,_xyz_in_Å": "the vacant site: 0.26 -0.76 0.10; H 160: 0.00 0.00 0.00; Zn 46: -0.37 0.99 1.23; In 0: 1.66 -1.25 -0.96; In 12: -1.84 -0.77 -0.43; In 14: 0.38 -2.70 1.31; O 93: -1.70 -2.16 1.14; O 156: -2.29 1.19 0.47; O 89: 1.19 1.68 -1.96; O 79: 2.44 -1.77 1.62; O 152: 0.93 2.39 1.41; O 128: -1.41 -2.40 -1.74; O 94: -1.80 0.43 -2.34; O 76: -1.13 0.49 2.95; Ga 35: -0.56 1.81 -2.65; O 88: 3.41 0.14 -0.69; O 138: -0.02 -1.92 3.31; O 141: 1.45 -1.02 -3.15; O 120: -0.90 3.19 -1.43; Zn 55: 3.71 -0.40 1.26; Zn 69: -0.24 -3.91 -1.86; O 145: -0.08 -4.52 0.04; In 8: 1.09 3.60 -0.78; O 137: 3.30 -2.56 -1.46", "about_this_form": ["A wider search in r²SCAN has since found a lower form at this site and charge.", "In r²SCAN this form's highest filled level lies over the conduction edge or within 0.3 eV of it, so in a larger cell the band may take its electrons.", "Its H is bonded as at charge +1, and metals nearby trap the two further electrons. Except in Ga-rich films with no In, such forms nearly always lie over their site's form at +1 in HSE06, even with the Fermi level at the conduction edge."], "atoms": [{"line": "O 1s of atom 89", "is": "the most changed O within 4 Å", "neighbours_(and_how_many_O_each_metal_has)": "Ga at 1.89 Å (4 O), In at 2.09 Å (6 O), In at 2.25 Å (6 O)", "from_the_defect_Å": 2.84, "in_the_perfect_film": "Ga at 1.91 Å (4 O), In at 2.10 Å (5 O), In at 2.15 Å (5 O)", "moved_from_there_Å": 0.48, "initial-state_shift_in_r²SCAN_eV": -0.39, "of_which_the_change_from_the_perfect_film_eV": -0.67, "shift_with_the_hole_eV": {"r²SCAN": -0.48, "LAK": -0.46, "HSE06": -0.49}}, {"line": "Zn 2p of atom 46", "is": "the nearest metal to an H on metal", "neighbours": "O at 1.92, 1.95 and 2.08 Å; H at 1.62 Å; nearest metal In at 2.83 Å", "from_the_defect_Å": 1.62, "in_the_perfect_film": "O at 1.93, 1.97, 2.01 and 2.02 Å; nearest metal In at 2.92 Å", "moved_from_there_Å": 0.21, "initial-state_shift_in_r²SCAN_eV": 0.7, "of_which_the_change_from_the_perfect_film_eV": 0.53, "shift_with_the_hole_eV": {"r²SCAN": 0.19, "LAK": 0.15, "HSE06": 0.12}}, {"line": "In 3d of atom 0", "is": "a metal with a share of the trapped electrons", "neighbours": "O at 2.16, 2.22 and 2.25 Å; H at 2.29 Å; nearest metal Zn at 2.95 Å", "from_the_defect_Å": 1.82, "in_the_perfect_film": "O at 2.08, 2.15, 2.15, 2.18 and 2.19 Å; nearest metal Zn at 3.05 Å", "moved_from_there_Å": 0.67, "s_electrons_gained_in_r²SCAN": 0.19, "initial-state_shift_in_r²SCAN_eV": 0.29, "of_which_the_change_from_the_perfect_film_eV": 0.07, "shift_with_the_hole_eV": {"r²SCAN": -0.58, "LAK": -0.59, "HSE06": -0.69}}, {"line": "In 3d of atom 14", "is": "a metal with a share of the trapped electrons", "neighbours": "O at 2.15, 2.18, 2.26, 2.28 and 2.41 Å; nearest metal In at 2.98 Å", "from_the_defect_Å": 2.29, "in_the_perfect_film": "O at 2.14, 2.15, 2.20, 2.24, 2.28 and 2.41 Å; nearest metal In at 3.18 Å", "moved_from_there_Å": 0.13, "s_electrons_gained_in_r²SCAN": 0.08, "initial-state_shift_in_r²SCAN_eV": 0.4, "of_which_the_change_from_the_perfect_film_eV": 0.12, "shift_with_the_hole_eV": {"r²SCAN": -0.27, "LAK": -0.31, "HSE06": -0.35}}], "other_atoms_within_4_Å": {"columns": "the atom (and its neighbours), its distance from the defect in Å, its initial-state shift in r²SCAN, and the change in that from the perfect film, in eV", "rows": ["In 12 (5 O and 1 H, was 6 O) 2.04 -0.04 0.27", "O 93 (In3) 2.62 -0.42 0.17", "O 156 (In3Zn) 2.62 -0.27 0.08", "O 79 (In2Zn) 2.85 -0.23 -0.06", "O 152 (InGaZn2) 2.92 0.29 -0.14", "O 128 (In2Zn) 2.98 -0.16 0.14", "O 94 (In3Ga) 2.98 0.17 0.03", "O 76 (In2GaZn) 3.20 -0.27 0.20", "Ga 35 (4 O) 3.26 -0.11 -0.19", "O 88 (In2Zn2) 3.37 0.01 -0.22", "O 138 (In2GaZn) 3.42 -0.24 -0.01", "O 141 (In2GaZn) 3.48 -0.43 -0.07", "O 120 (In2GaZn, was In2Ga) 3.61 -0.09 -0.16", "Zn 55 (4 O) 3.66 0.08 0.04", "Zn 69 (4 O) 3.75 -0.01 -0.05", "O 145 (In3Zn) 3.78 0.28 -0.15", "In 8 (6 O, was 5 O) 3.84 -0.18 -0.38", "O 137 (In3Zn) 3.87 -0.24 -0.33"]}, "initial-state_shifts_in_r²SCAN_of_the_cell's_90_O": {"mean_change_from_the_perfect_film_of_the_14_within_4_Å_eV": -0.09, "greatest_eV": {"here": 0.65, "at_the_same_sites_in_the_perfect_film": 0.73}, "number_over_+0.8_eV": {"here": 0, "at_the_same_sites_in_the_perfect_film": 0}}, "rough_addition_to_the_shifts_beside_the_defect_if_it_were_alone,_with_no_background_or_free_carriers,_as_a_point_charge_in_the_film's_calculated_static_permittivity_eV": -0.2, "mean_seconds_for_one_hole_on_16_vCPUs,_with_the_last_two_starting_from_r²SCAN's_orbitals": {"the start in PBEsol": 250, "r²SCAN": 378, "LAK": 489, "HSE06": 2289}, "run_times": ["r²SCAN ground state, with core levels and field gradients, in VASP, 2 runs (161 atoms): 481 to 576 s each on 16 vCPUs (AMD EPYC, Intel Xeon).", "single points with a core hole in r²SCAN, then LAK, then HSE06, in VASP, 4 runs (161 atoms): 2,416 to 4,484 s each on 16 vCPUs (AMD EPYC, Intel Xeon).", "LAK ground state, with core levels and field gradients, in VASP (161 atoms): 626 s on 16 vCPUs (AMD EPYC).", "HSE06 ground state, with core levels and field gradients, in VASP (161 atoms): 2,761 s on 16 vCPUs (AMD EPYC)."]}